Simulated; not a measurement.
{"formula": "BaSrInWO6", "space_group": "C2/c", "property": "magnetic ground state among collinear orders", "method": {"name": "r²SCAN+U (U = 3 eV on W)", "program": "dft", "known_error": "On oxides and halides with a U in our tests, it told rightly whether a magnet has a net moment or is an antiferromagnet in 158 of 184, missed measured ordered moments by 0.3 μB on average, and gave an order to 10 of 11 that really have none. Its competing phases and elements may have used any of our builds. Put on one zero, their energies agreed within 0.13 meV per atom in nine of ten, but about one magnetic run in fifty ended in another state."}, "notes": ["The moments are spins alone, and a site's is that within a sphere whose radius is about 0.4 of its atom's shortest bond. That holds only a third to three quarters of a 4d or 5d ion's spin.", "A label such as O2 counts that element's sites, in the structure's order.", "The values with spin–orbit coupling rest on a further run, with no atom moved and the spins started along c. All the others leave it out.", "The gap in r²SCAN+U may be too narrow, but a U on Mo or W can also open a gap in a crystal that is really a metal.", "The magnetic orders were compared without spin–orbit coupling, which is strong on W, and can change which is lowest.", "A U can give moments to a compound with one d electron that really has none, as it does the metal SrVO₃, and VO₂, whose ions really pair."], "caution": "Some of these results are doubtful; see the notes after them.", "values": {"magnetic_order": "antiferromagnetic", "kind_of_order_is_decided_in_this_method": true, "net_moment_μB_per_formula_unit": 0.0, "site_moments_μB": {"W": [0.42, -0.42], "O2": [0.03, -0.03], "O1": [0.03, -0.03]}, "with_spin_orbit": {"sizes_of_spin_moments_μB": {"W": 0.41}}, "without_it_on_the_same_k_points": {"sizes_of_spin_moments_μB": {"W": 0.42}}, "list_of_orders": [{"order": "the ground state's order (spins opposed in half of the W–W pairs at 5.79 Å and all at 5.83 Å)", "energy_meV_per_magnetic_atom": -1.0}, {"order": "spins opposed in 1/4 of the W–W pairs at 5.79 Å and half at 5.83 Å", "energy_meV_per_magnetic_atom": -0.5}, {"order": "spins opposed in half of the W–W pairs at 5.79 Å and half at 5.83 Å", "energy_meV_per_magnetic_atom": -0.4}, {"order": "spins opposed in 3/4 of the W–W pairs at 5.79 Å and half at 5.83 Å", "energy_meV_per_magnetic_atom": -0.3}, {"order": "parallel spins", "energy_meV_per_magnetic_atom": 0}, {"order": "spins opposed in all of the W–W pairs at 5.79 Å and none at 5.83 Å", "energy_meV_per_magnetic_atom": 0.5}]}, "structure": {"cell": {"a": 8.242, "b": 8.125, "c": 8.25, "beta": 90.02}, "sites": [["Ba", "4e", 0, 0.5062, 0.25], ["Sr", "4e", 0, 0.0084, 0.25], ["In", "4c", 0.25, 0.25, 0], ["W", "4d", 0.25, 0.25, 0.5], ["O", "8f", 0.008, 0.2249, 0.5339], ["O", "8f", 0.2151, 0.2422, 0.2578], ["O", "8f", 0.2324, 0.4841, 0.4989]], "relaxed_in": "r²SCAN+U (U = 3 eV on W)", "starting_structure": "a calculated one from the Alexandria database"}, "ground_state": {"method": "r²SCAN+U", "program": "dft", "energy_above_hull_meV_per_atom": 41}, "notes_on_the_results": {"notes": ["By their coarse meshes of k-points, the list's energies can be several meV off.", "The crystal's relaxation began in space group P-1 with 20 atoms in the primitive cell, and ended within 0.03 Å of the higher symmetry of space group C2/c.", "Spins are opposed in half of the W–W pairs at 5.79 Å and in all at 5.83 Å. The spins form alternating (001) layers, 4.1 Å apart.", "This is the lowest state found from nine collinear starts. The list's distances and energies, per W, are from rougher runs with fewer k-points, on the structure relaxed from parallel spins. With the two compared states relaxed and with the full k-points, this state lies 1.0 meV per W below parallel spins. The list leaves out the state without moments, which lies at +681.", "The electrons with a U may settle in several states, and this is the lowest that a search found in this cell."]}}